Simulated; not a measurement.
{"formula": "Li2SnF6", "space_group": "P4_2/mnm", "property": "surface energy and band edges", "of": {"face": "(0 0 1)", "termination": "LiF2, with SnF2 at 1.47 Å beneath it as cut"}, "method": {"name": "r²SCAN on a slab, with HSE06 for the band edges that are marked so", "program": "dft", "known_error": "In our tests on ten faces, ionisation energies were on average 0.4 eV off in HSE06 and 0.8 in r²SCAN, and up to 1.1 and 1.7 too low (MgO), and seven faces' affinities 0.3 and 0.4 eV off on average, and up to 0.9 and 1.2; the surface energy is untested."}, "notes": ["The cut breaks 18.1 Li–F (2.09 Å) bonds per nm², for the two new faces together.", "The slab is bare and stoichiometric. A learned potential (PET-OMat) chose its cut and starting positions, from which r²SCAN relaxed it, with its middle held. A reconstruction may have been missed.", "The values leave out spin–orbit coupling.", "The remaining notes are on the crystal's structure and ground state.", "The gap of a halide in r²SCAN is typically 25 to 35% too narrow, by our tests."], "caution": "Some of these results are doubtful; see the notes after them.", "structure": {"cell": {"a": 4.695, "c": 9.132}, "sites": [["Li", "4e", 0, 0, 0.3387], ["Sn", "2a", 0, 0, 0], ["F", "4f", 0.2982, 0.2982, 0], ["F", "8j", 0.3021, 0.3021, 0.3387]], "relaxed_in": "r²SCAN", "starting_structure": "a calculated one from the Materials Cloud three-dimensional crystals database, as copied in the data set Massive Atomic Diversity", "slab": {"atoms": 54, "thickness_A": 27.4, "surface_cell": {"a": 4.69, "b": 4.69, "gamma": 90.0}}}, "values": {"surface_energy_J_per_m2": 0.31, "ionisation_energy_eV": 9.11, "electron_affinity_eV": 2.9, "ionisation_energy_hse06_eV": 10.29, "electron_affinity_hse06_eV": 2.57, "gap_at_face_eV": 6.22, "tensile_surface_stress_averaged_over_directions_N_per_m": 0.0, "outer_atoms_move_out_from_slab_middle_A": {"F": -0.03, "Li": -0.19}}, "ground_state": {"method": "r²SCAN", "program": "dft", "energy_above_hull_meV_per_atom": 10, "magnetic_order": "none"}, "notes_on_the_results": {"notes": ["The gap is wider than any in our tests, so the band edges may be off by more than in those.", "The remaining notes are on the crystal's structure and ground state.", "The crystal lies 10 meV per atom above another structure of this formula, one from the Materials Project in space group P-31m."]}, "run_times": {"this_property": ["The learned potential PET-OMat, first guess at the structure, which DFT may not use (18 atoms): 10 s on 4 vCPUs (AMD EPYC).", "The learned potential PET-OMat, screening and relaxations of candidate slabs, 3 runs (at most 128 atoms): from 1.9 min (1 face) to 9.4 min (13 faces) on 16 vCPUs, summing to 13 min.", "r²SCAN relaxation in a fixed cell, 6 runs (cell with vacuum): from 10 s (36 atoms, 16 k-points, 4 steps) to 37 s (108 atoms, 6 k-points, 5 steps) on 16 vCPUs (AMD EPYC), summing to 2.1 min.", "r²SCAN single point, 7 runs: from 7 s (18 atoms, 75 k-points) to 33 s (54 atoms, 6 k-points, cell with vacuum) on 4 vCPUs, summing to 2.1 min.", "r²SCAN single point, 5 runs (cell with vacuum): from 11 s (54 atoms, 10 k-points) to 37 s (108 atoms, 12 k-points) on 16 vCPUs (AMD EPYC), summing to 1.7 min.", "r²SCAN single point with band energies, 3 runs (cell with vacuum): from 12 s (54 atoms, 25 k-points, bands at 17 k-points) to 56 s (108 atoms, 12 k-points, bands at 14 k-points) on 16 vCPUs (AMD EPYC), summing to 2.0 min.", "r²SCAN single point with band energies, 2 runs (18 atoms, bands at 1 k-point): 6 s (32 k-points) and 8 s (75 k-points) on 4 vCPUs (Intel Xeon).", "HSE06 single point (18 atoms, 32 k-points): 10 s on 16 vCPUs (AMD EPYC).", "HSE06 single point, 3 runs (cell with vacuum): from 29 s (36 atoms, 9 k-points) to 71 s (54 atoms, 6 k-points) on 16 vCPUs (AMD EPYC), summing to 2.6 min.", "Together these used 6.0 vCPU-hours.", "These runs were for 3 cuts of its faces together."]}}